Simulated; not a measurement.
{"formula": "ScI3", "space_group": "R-3", "property": "point defect", "of": {"defect": "I vacancy"}, "method": {"name": "HSE06 supercell at one k-point, with the atoms held where r²SCAN+rVV10 left them after a search in PBEsol, and corrected for its size", "program": "VASP 6.6.1, with our DFT code for the band gap and the permittivities, and pydefect 0.10.1 for the correction", "known_error": "Seven anion vacancies' levels were 0.5 eV from measured ones on average."}, "notes": ["Charges from +1 to −1 were calculated, in a supercell of 48 atoms whose images lie 12.9 Å apart. There, at one mean-value k-point, away from Γ, VASP relaxed seven defect structures with PBEsol, and then, with r²SCAN+rVV10, the best at each charge that the defect held. A relaxation stops, often at its first step in the second functional, once it is predicted to gain under 4 meV more in the first or 8 meV in the second, and that gain is counted. One that runs out of steps may have up to 50 meV left. The size correction (after Kumagai and Oba) uses a static permittivity of 5.0 to 10.1 by axis.", "Each charge's spin was chosen at a k-point that splits degenerate levels, and in PBEsol unless another came close there, so a higher one may be the true one.", "The remaining notes are on the crystal's structure and ground state.", "The gap of a halide in r²SCAN+rVV10 is typically 25 to 35% too narrow, by our tests.", "With spin–orbit coupling a gap in r²SCAN+rVV10 is usually too narrow, so it needn't be nearer the real one than the gap without."], "caution": "Some of these results are doubtful; see the notes after them.", "values": {"host_band_gap_eV": 3.04, "stable_charges": [1, 0, -1], "transition_levels": [{"charges": "+1/0", "above_valence_band_eV": 2.49, "below_conduction_band_eV": 0.56}, {"charges": "0/-1", "above_valence_band_eV": 2.67, "below_conduction_band_eV": 0.38}]}, "structure": {"cell": {"a": 7.173, "c": 20.402}, "sites": [["Sc", "6c", 0, 0, 0.1664], ["I", "18f", 0.0007, 0.3459, 0.4182]], "relaxed_in": "r²SCAN+rVV10", "starting_structure": "a calculated one from the Materials Cloud three-dimensional crystals database, as copied in the data set Massive Atomic Diversity"}, "ground_state": {"method": "r²SCAN+rVV10", "program": "our DFT code", "energy_above_hull_meV_per_atom": 0, "magnetic_order": "none"}, "notes_on_the_results": {"notes": ["VASP then ran HSE06 on four of the defect's structures and on the perfect cell, with the atoms held. Those are the states that were stable in r²SCAN or might become so, and the hybrid hasn't tested any other charge. The valence-band top is the perfect cell's highest level, moved by r²SCAN's step from its k-point to the true top, and the gap of 3.0 eV is HSE06's by our DFT code. These values leave out spin–orbit coupling, which narrows the ground state's gap by 0.35 eV.", "As the Fermi level rises through the gap, the defect's charge goes from +1 to 0, then −1. (+1/0) lies 2.49 eV above the valence-band top and 0.56 eV below the conduction-band bottom. (0/−1) lies 2.67 eV above the valence-band top and 0.38 eV below the conduction-band bottom.", "Counting from the valence-band top, the study from r²SCAN+rVV10's energies, in the same gap, has (+1/0) at 2.29 eV; (0/−1) unsettled at 2.64 eV. That study's energy at a charge of 0 isn't plain r²SCAN's, whose self-interaction tends to spread a carrier. The trapped electron's energy is taken from its orbital, as calculated in the same structure without that carrier.", "At a charge of +1, its 2 nearest Sc (at first 2.88 Å away) move about 0.4 Å outwards. At a charge of 0, with one unpaired electron and 93% of the atoms' spin on two Sc, its 2 nearest Sc (at first 2.88 Å away) move about 0.4 Å outwards. At a charge of −1, with two unpaired electrons and 93% of the atoms' spin on four Sc, its 2 nearest Sc (at first 2.88 Å away) move about 0.45 Å outwards.", "With self-interaction taken out, the study in r²SCAN traps an electron 0.75 eV from the conduction-band bottom, at a charge of 0. Methods can differ by half an eV or more on such a carrier, even on one structure.", "The charge 0 is stable by only 0.09 eV, which is within this method's error, so it may not be stable at all. HSE06 often makes so wide a gap too narrow, by a few tenths of an eV or, in the widest, by over 2 eV, so levels may lie further from one edge or both than is given, and one just inside the true gap may be missed."]}, "run_times": {"this_property": ["Our DFT code, r²SCAN single point, 2 runs (8 atoms): 8 s (50 k-points) and 11 s (162 k-points) on 4 vCPUs (AMD EPYC).", "Our DFT code, r²SCAN single point with band energies, 3 runs (8 atoms, 50 k-points): from 12 s (bands at 19 k-points) to 16 s (bands at 41 k-points) on 4 vCPUs (AMD EPYC), summing to 41 s.", "Our DFT code, HSE06 single point with band energies (8 atoms, 50 k-points, bands at 3 k-points): 2.4 min on 16 vCPUs (Intel Xeon).", "Our DFT code, r²SCAN single point with band energies (8 atoms, 4×4×4 k-mesh, bands at 4 k-points): 8 s on 4 vCPUs (Intel Xeon).", "Our DFT code, r²SCAN DFPT Γ-point phonons, permittivity and Born charges with their ground state (8 atoms, 4×4×4 k-mesh, further k-points of its own for the field's response): 45 s on 16 vCPUs (Intel Xeon).", "pydefect, finite-size charge corrections, 12 runs: 2 to 4 s each on 4 vCPUs, summing to 30 s.", "Its runs, timed or not, include those on the perfect crystal, and the semilocal search for the defect's structures."]}}